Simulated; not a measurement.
{"formula": "VFeCoSn", "space_group": "F-43m", "property": "magnetocrystalline anisotropy and orbital moments", "method": {"name": "r²SCAN with spin–orbit coupling, by second variation with a local stand-in for r²SCAN's exchange–correlation kernel in the spins' response", "program": "dft", "known_error": "We haven't tested its orbital moments against measurements."}, "notes": ["In the calculated order, spins are opposed in all of the Co–V pairs at 2.60 Å and in all of the Fe–V pairs at 2.60 Å. The real crystal's pattern can be another.", "Orbital moments are means over a site's atoms, within atomic spheres, in second variation, and positive where parallel to the atom's spin.", "The finest k-mesh has 729 points, with 43 empty bands and a smearing of 0.1 eV.", "The remaining notes are on the crystal's structure and ground state.", "r²SCAN puts the magnetic metals Cr, Fe and Co too low in energy beside many of their compounds, so one that has been made can seem unstable, most of all where that element is among its competing phases. r²SCAN puts grey tin, the reference for Sn, about 0.1 eV per atom too far below white tin, the metal (against the real difference in Mehl et al., arXiv:2010.07168). So a metal's formation energy can be about 0.1 eV too high for each Sn atom, as our fit to measured intermetallics also finds, with a wide scatter. That changes its energy above the hull only where elemental Sn is a competing phase.", "r²SCAN can give a metal moments that are too large, or that the real one lacks, and can choose the wrong order."], "caution": "The crystal's structure or ground state is in some doubt; see the notes after the results.", "values": {"anisotropy_constant_MJ_per_m3": null, "spin_magnetisation_T": 0.45, "orbital_moments_μB": {"spins along a": {"V": -0.014, "Fe": 0.025, "Co": 0.041}}}, "structure": {"cell": {"a": 5.997}, "sites": [["V", "4a", 0, 0, 0], ["Fe", "4c", 0.25, 0.25, 0.25], ["Co", "4d", 0.75, 0.75, 0.75], ["Sn", "4b", 0.5, 0.5, 0.5]], "relaxed_in": "r²SCAN", "starting_structure": "a calculated one from the Alexandria database"}, "ground_state": {"method": "r²SCAN", "program": "dft", "energy_above_hull_meV_per_atom": 186, "magnetic_order": "ferrimagnetic", "kind_of_order_is_decided_in_this_method": false}, "notes_on_the_results": {"notes": ["Spin–orbit coupling is added to the collinear state by second variation. In r²SCAN the spin moments within atomic spheres are V −0.69, Fe 1.89, Co 1.20 μB.", "The crystal and its order are cubic, so to second order in the coupling no direction is favoured. The fourth-order constant that is left isn't calculated. In a metal it is usually some hundredths of a MJ/m³, but can be much more where an atom has a large orbital moment.", "The remaining notes are on the crystal's structure and ground state.", "The magnetic order is undecided, since the lowest states are too close to rank with confidence."]}, "run_times": {"this_property": ["r²SCAN single point with force-theorem magnetic anisotropy (4 atoms, 9×9×9 k-mesh, spin-polarised): 52 s on 4 vCPUs (Intel Xeon)."]}}